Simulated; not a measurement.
{"formula": "MgTiTa", "space_group": "P4/nmm", "property": "plasma frequency and Fermi velocity", "method": {"name": "r²SCAN", "program": "The DFT code and BoltzTraP2 26.3.1", "known_error": "In our tests on 28 metals, its plasma frequencies missed the measured ones by 13% in the median and were mostly too high, most of all in the magnets Fe and FeSn, at 1.7 and 2.6 times the measured."}, "notes": ["BoltzTraP2 interpolated the bands from 180 irreducible k-points. The sums over the Fermi surface are at 300 K, without spin–orbit coupling. The plasma frequency is Drude's, unscreened. All electrons are taken to have one mean free path λ, which isn't calculated. Correlations that make electrons heavier are left out."], "structure": {"origin_choice": 2, "cell": {"a": 3.285, "c": 10.681}, "sites": [["Mg", "2c", 0.25, 0.25, 0.0932], ["Ti", "2c", 0.25, 0.25, 0.7202], ["Ta", "2c", 0.25, 0.25, 0.4242]], "relaxed_in": "r²SCAN", "starting_structure": "a calculated one from the Alexandria database"}, "values": {"plasma_frequency_eV": 3.57, "rms_fermi_velocity_1e5_m_per_s": 3.46, "resistivity_times_mean_free_path_1e-16_ohm_m2": 14.0, "lowest_plasma_frequency_eV": 2.73, "highest_plasma_frequency_eV": 3.92, "resistivity_times_mean_free_path_along_best_axis_1e-16_ohm_m2": 11.5, "resistivity_times_mean_free_path_along_worst_axis_1e-16_ohm_m2": 24.3}, "ground_state": {"method": "r²SCAN", "program": "dft", "energy_above_hull_meV_per_atom": 69, "magnetic_order": "none"}, "notes_on_the_results": {"notes": ["The plasma frequency is 3.92 eV in the ab plane and 2.73 along c, with a root mean square of 3.57. On their own k-mesh, these sums have 0.78 states per eV and atom at the Fermi level.", "The resistivity times λ is 11.5 × 10⁻¹⁶ Ω m² in the ab plane and 24.3 along c, with a harmonic mean of 14.0."]}, "run_times": {"this_property": ["r²SCAN single point with band energies, 2 runs (6 atoms, 392 k-points): 11 s (bands at 72 k-points) and 15 s (bands at 180 k-points) on 4 vCPUs (AMD EPYC).", "r²SCAN single point with band energies (6 atoms, 392 k-points, bands at 320 k-points): 9 s on 16 vCPUs (AMD EPYC).", "BoltzTraP2, band interpolation and Boltzmann transport, 2 runs (6 atoms, 7 bands): 4 s (72 irreducible k-points) and 4 s (180 irreducible k-points) on 4 vCPUs (AMD EPYC).", "Together these used 4.7 vCPU-minutes."]}}